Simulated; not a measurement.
{"material": "amorphous In₆₈Ga₂₁Zn₁₁ oxide", "family": "amorphous oxide semiconductors", "design": {"base": "In", "second": "Ga", "second_percent": 21, "third": "Zn", "third_percent": 11, "fourth": null, "fourth_percent": 0}, "nominal_atomic_percent": {"Ga": 8.59, "In": 27.81, "O": 59.1, "Zn": 4.5}, "method": "One cell of this glass, which learned potentials quenched from the melt and DFT then relaxed. One cell's values scatter about the glass's. Springs kept the hot anions from pairing. So fast a quench leaves more disorder than a real glass has, and the composition may really crystallise or unmix. VASP then calculated the cells in r²SCAN+rVV10 at one k-point, without spin. A cell counts as relaxed if no force is over 0.15 eV/Å. A learned potential proposes how the ions follow a strain or a field, and directions in which it slides are pinned. That can leave one cell's modulus a fifth too high. The moduli are Voigt's averages, an upper bound. Neighbours are counted within 1.32 times the cation's usual distance to its three nearest anions, and their means are over the cations. The mean bond length averages each kind of bond's median. The formation energy is from the elements' crystals and molecules, whose runs had their own cutoff and k-meshes, with no correction. The electrons' responses are plain r²SCAN's. ε∞ is from our DFT code, by perturbation theory on a 3×3×3 mesh, with the cells as VASP had relaxed them. The ions' part of κ is VASP's, with Born charges from a finite field at one k-point. The spectrum is VASP's, of independent electrons on a 3×3×3 mesh, with the empty bands raised by HSE06's shift. Tauc's line is fitted where α is 30,000 to 200,000 per cm, and no gap is given where it ends well below the cells' lowest transitions. The index is at 633 nm, from our DFT code's ε∞, with that spectrum's dispersion.", "check_against_measurements": {"summary": "Against measurements on dense films and bulk glasses of oxides and oxynitrides, this method's mean error, and its root-mean-square error in a change, were: density 1% low and 5% (45 cases); Young's modulus 18% low and 21% (29 cases); index 1% high and 3% (34 cases); dielectric constant κ 3% low and 37% (76 cases); Tauc gap 13% low and 23% (31 cases, and 1 with no value). Over amorphous materials of all sorts, they were 1% high and 2% for 50 bond lengths, and 1% high and 13% for 53 coordination numbers. No formation energy or thermal conductivity was compared. Those cases had ε∞ from VASP's finite field at one k-point, so the index and κ with our DFT code's ε∞ haven't been compared with measurements.", "properties": {"density": {"bar": "met", "least_change_taken_as_resolved": "12%"}, "Young's modulus": {"bar": "missed, with an error in a change of 21% (23% among films), against a bar of 11% and 64% for predicting no change", "least_change_taken_as_resolved": "26%"}, "refractive index": {"bar": "missed, with an error in a change of 4.1% among films, against a bar of 3.5% and 19% for predicting no change", "least_change_taken_as_resolved": "7%"}, "dielectric constant κ": {"bar": "missed, with an error in a change of 37% (45% among films), against a bar of 15% and 90% for predicting no change", "least_change_taken_as_resolved": "57%"}, "mean bond length": {"bar": "missed, with an error in a change of 2.7% among films, against a bar of 2% and 22% for predicting no change", "least_change_taken_as_resolved": "4%"}, "mean coordination number": {"bar": "missed, with an error in a change of 13% (15% among films), against a bar of 10% and 69% for predicting no change", "least_change_taken_as_resolved": "17%"}}}, "atoms_in_the_cell": {"Ga": 8, "In": 28, "O": 59, "Zn": 5}, "density_g_per_cm3": 6.605, "youngs_modulus_gpa": 112.678, "mean_coordination": 5.317, "mean_bond_length_angstrom": 2.114, "formation_energy_ev_per_atom": -1.801, "static_dielectric_constant": 15.5, "refractive_index": 2.164, "bulk_modulus_gpa": 101.249, "shear_modulus_gpa": 42.859, "electronic_dielectric_constant": 4.412, "hse06_gap_between_levels_at_gamma_ev": 2.264, "failures": [], "structure_from_the_learned_potential": {"cubic_cell_side_angstrom": 10.85, "positions_angstrom": {"Ga": [[9.093, 6.295, 0.711], [4.881, 5.411, 6.425], [9.331, 0.278, 2.343], [4.611, 2.296, 1.915], [0.896, 4.585, 2.579], [6.729, 0.923, 0.235], [6.781, 6.504, 8.762], [2.273, 8.301, 2.872]], "In": [[2.481, 4.075, 0.188], [4.139, 7.263, 0.006], [1.189, 0.255, 10.6], [1.171, 9.541, 7.844], [6.962, 8.925, 10.386], [1.176, 7.554, 10.387], [5.777, 2.757, 5.695], [9.96, 6.954, 3.565], [7.229, 3.247, 8.449], [4.016, 8.138, 7.622], [6.929, 8.178, 2.801], [4.467, 5.364, 3.028], [6.302, 0.09, 7.671], [6.243, 4.377, 0.359], [0.001, 4.309, 5.546], [9.559, 3.069, 0.156], [8.41, 8.628, 6.537], [0.391, 9.88, 5.1], [0.79, 2.095, 7.88], [1.274, 1.168, 2.971], [6.585, 0.279, 3.962], [7.998, 3.585, 3.047], [9.279, 10.849, 9.06], [2.769, 2.725, 4.859], [3.881, 1.546, 9.382], [9.775, 5.781, 8.35], [3.657, 10.314, 5.043], [9.046, 1.27, 5.928]], "O": [[6.559, 4.507, 6.489], [5.17, 5.934, 1.126], [6.029, 4.875, 9.126], [6.144, 6.384, 3.818], [0.794, 3.162, 3.837], [3.1, 0.591, 0.373], [2.321, 3.174, 9.146], [2.305, 8.807, 6.068], [2.601, 5.91, 10.005], [3.318, 7.145, 3.934], [3.281, 6.106, 7.007], [0.644, 3.393, 1.022], [7.564, 10.515, 5.85], [7.707, 6.957, 10.315], [8.96, 4.893, 4.371], [8.672, 7.592, 1.929], [7.504, 2.162, 4.621], [4.778, 1.258, 4.743], [8.989, 4.12, 9.229], [4.407, 3.04, 0.198], [5.462, 9.357, 3.985], [10.091, 0.51, 4.135], [8.103, 6.626, 7.43], [2.482, 8.119, 1.046], [5.699, 0.802, 1.813], [7.77, 9.43, 8.412], [5.611, 7.13, 6.501], [8.835, 2.02, 1.91], [0.574, 5.667, 7.218], [1.867, 3.379, 6.542], [10.344, 6.507, 10.17], [10.571, 0.267, 7.185], [0.097, 9.5, 9.723], [9.951, 2.949, 6.753], [5.508, 8.762, 1.075], [7.906, 10.118, 2.777], [7.219, 2.58, 10.531], [0.8, 5.83, 4.392], [5.845, 3.608, 2.527], [2.662, 4.924, 2.113], [2.931, 10.042, 3.013], [5.412, 7.755, 9.205], [4.313, 4.257, 5.004], [2.136, 0.529, 8.542], [5.352, 2.131, 7.718], [5.61, 0.185, 9.753], [3.073, 2.236, 2.839], [0.567, 8.522, 3.535], [10.532, 1.575, 9.768], [0.177, 0.136, 1.598], [2.535, 8.448, 9.03], [8.167, 10.614, 0.062], [4.648, 9.983, 6.896], [10.663, 5.91, 1.887], [10.499, 8.562, 6.565], [8.263, 4.644, 1.153], [1.879, 0.672, 5.035], [8.311, 7.684, 4.7], [8.006, 1.375, 7.912]], "Zn": [[7.532, 5.921, 5.312], [4.187, 10.204, 1.472], [4.993, 7.708, 4.777], [2.203, 4.877, 8.09], [1.93, 6.844, 5.586]]}}, "structure_relaxed_by_dft": {"cubic_cell_side_angstrom": 10.824, "positions_angstrom": {"Ga": [[9.065, 6.294, 0.674], [4.893, 5.386, 6.435], [9.284, 0.242, 2.273], [4.585, 2.292, 1.899], [0.895, 4.588, 2.573], [6.748, 0.941, 0.264], [6.754, 6.504, 8.714], [2.266, 8.274, 2.899]], "In": [[2.476, 4.052, 0.189], [4.118, 7.256, 10.82], [1.201, 0.271, 10.576], [1.173, 9.5, 7.85], [6.928, 8.921, 10.367], [1.157, 7.532, 10.41], [5.77, 2.747, 5.681], [9.932, 6.937, 3.535], [7.235, 3.256, 8.407], [3.996, 8.118, 7.611], [6.899, 8.145, 2.789], [4.456, 5.354, 3.032], [6.291, 0.087, 7.659], [6.23, 4.39, 0.345], [0.007, 4.283, 5.51], [9.538, 3.07, 0.142], [8.381, 8.607, 6.513], [0.37, 9.864, 5.107], [0.802, 2.079, 7.845], [1.235, 1.166, 2.974], [6.555, 0.275, 3.946], [7.973, 3.573, 3.027], [9.264, 10.818, 9.04], [2.78, 2.704, 4.849], [3.895, 1.537, 9.357], [9.771, 5.784, 8.276], [3.636, 10.29, 5.045], [9.021, 1.272, 5.899]], "O": [[6.581, 4.475, 6.484], [5.141, 5.926, 1.123], [5.993, 4.869, 9.079], [6.132, 6.362, 3.818], [0.773, 3.145, 3.823], [3.118, 0.602, 0.373], [2.308, 3.149, 9.124], [2.303, 8.769, 6.084], [2.565, 5.89, 9.994], [3.31, 7.107, 3.954], [3.294, 6.085, 7.02], [0.636, 3.37, 1.024], [7.536, 10.486, 5.833], [7.651, 6.941, 10.294], [8.955, 4.882, 4.334], [8.646, 7.583, 1.91], [7.484, 2.157, 4.6], [4.75, 1.257, 4.747], [8.984, 4.144, 9.196], [4.413, 3.037, 0.174], [5.423, 9.335, 3.98], [10.052, 0.506, 4.099], [8.086, 6.614, 7.383], [2.479, 8.101, 1.071], [5.695, 0.803, 1.831], [7.755, 9.402, 8.399], [5.626, 7.115, 6.509], [8.779, 2.001, 1.875], [0.608, 5.68, 7.15], [1.863, 3.372, 6.518], [10.282, 6.553, 10.084], [10.543, 0.252, 7.146], [0.093, 9.481, 9.716], [9.922, 2.949, 6.737], [5.484, 8.738, 1.084], [7.865, 10.066, 2.776], [7.215, 2.595, 10.48], [0.802, 5.807, 4.346], [5.827, 3.606, 2.519], [2.67, 4.888, 2.113], [2.901, 10.033, 3.027], [5.39, 7.759, 9.18], [4.319, 4.243, 5.007], [2.146, 0.514, 8.517], [5.333, 2.121, 7.706], [5.636, 0.169, 9.75], [3.049, 2.207, 2.833], [0.552, 8.502, 3.551], [10.516, 1.581, 9.728], [0.184, 0.112, 1.576], [2.545, 8.425, 9.056], [8.189, 10.587, 0.098], [4.632, 9.961, 6.892], [10.674, 5.938, 1.823], [10.472, 8.511, 6.569], [8.249, 4.641, 1.149], [1.86, 0.672, 5.052], [8.297, 7.673, 4.674], [7.995, 1.373, 7.887]], "Zn": [[7.528, 5.903, 5.294], [4.165, 10.174, 1.489], [4.98, 7.69, 4.79], [2.21, 4.857, 8.084], [1.877, 6.806, 5.628]]}}, "run_times": ["r²SCAN response to a field in our DFT code, 4 runs (98 to 100 atoms): 26 to 33 s each on one H100."]}